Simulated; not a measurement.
{"subject": "A step of wet etching: the Ga–As bond of Ga(OH)₂(H₂O)–AsH₂, attacked in water by HF, with 2 further water molecules", "context": "The cluster is a free molecule that stands for one site of GaAs, with no lattice to hold it. A metal starts with at most four neighbours here, fewer than it has in many solids, and so may react far more easily than its film. Its levels include its uptake of water, which is taken to be fast, so they aren't like for like with a nonmetal's. It can take up only the case's own few waters, which it shares with any second metal, so it may still have too few. The etchant is met in dilute HF. Clusters and etchants are crossed systematically, so this needn't be a workable etch, and one step's rate isn't a film's etch rate.", "cluster_smiles": "[OH][Ga:1]([OH])(<-[OH2])[AsH2:2]", "etchant_smiles": "[FH:3]", "numbered_atoms": "1 is the centre, 2 leaves it, and 3 or an atom like it attacks. Protons on N, O, S and halogens are free to move, so the names are of the starting forms.", "total_charge": 0, "method": {"search": "A learned potential (OrbMol-v2), with a correction for the solvent that we fitted to DFT, searched at random for the complexes, intermediates and saddles, with protons passing directly or by way of the other molecules. It kept only paths on which the named etchant breaks the named bond, though a water may bind the centre too, and which leave the cluster's other bonds whole. So an attack by another of the molecules, on another bond or on a capping group may be faster. Most of that search ran on a quicker network that we taught to copy the potential, which then refined the lowest. A second search tried more of the waters on each metal, and other ways of sharing them and their protons, at the minima and saddles of the likelier paths, and a third did so again at those that then seemed to decide the barrier. DFT converged those that seemed clearly lower, and ωB97M-V chose among them. B3LYP-D4 binds each of a metal's ligands about 10 kJ/mol more weakly than ωB97M-V. That, and its liking for H₃O⁺, were then allowed for in choosing those forms, the paths and the side wells. All structures are closed shells, so no path by way of radicals, or of the solid's own electrons and holes, was searched.", "structures_and_vibrations": "B3LYP-D4 in PySCF, in a C-PCM continuum of water with SMD's radii (but at least 2 Å for metals), then converged the lowest candidates, followed each saddle downhill to both its ends by relaxations in short steps, and gave the vibrations, by differences of its forces. Its basis is def2-SVP on H to F, and def2-TZVP on heavier atoms without the main groups' f functions, with diffuse functions on N, chalcogens and halogens. Every structure, vibration and energy here is from DFT or beyond. ", "energies": "Final energies are single points by PySCF, in the def2-TZVPD basis with density fitting, in SMD's continuum of water at 25 °C, with SMD18's radii for Br and I and at least 2 Å for each metal. Elements past Kr have def2's scalar-relativistic core potentials, and there is no other relativity, no spin–orbit coupling and no counterpoise correction. The second continuum is C-PCM, with 1.2 times the van der Waals radii (1.32 Å for H, and at least 2.4 Å for metals) and no surface tensions. The values in a vacuum are on the same structures. There most ions with two or more negative charges don't bind their last electrons, which only the basis holds in. CCSD(T) is a composite estimate of its basis limit in a vacuum, with ωB97M-V's solvation energy added: Hartree–Fock in quadruple zeta, MP2's correlation extrapolated from triple and quadruple zeta (both by PySCF), and Psi4's DLPNO-CCSD(T) less its local MP2 in triple zeta, with its normal cut-offs, but for a tight one on pairs and looser ones on triples. The bases are jun-cc-pV(n+d)Z for H, B to F and Al to Cl, cc-pwCVnZ for the d block, and aug-cc-pwCVnZ less its highest diffuse shell for the heavier p block, with core potentials from Cu on. The d block's outer cores and the heavier p block's d shells are correlated, and other cores are frozen. On 14 small reactions of ours, the local approximation was 0.014 eV (0.6% of their mean size) from canonical CCSD(T) on average, and at most 0.04 eV (3%), and bound every complex a little too weakly.", "charges_and_bond_orders": "Charges, Wiberg's bond orders (both in intrinsic atomic orbitals) and frontier levels are ωB97M-V's in SMD. Atoms are numbered by their lines in that point's own structure, and angles are in degrees.", "free_energies": "A free energy adds to each method's energy the zero-point and thermal terms of a rigid rotor and harmonic oscillator, with Grimme's free-rotor entropy for soft modes, at 1 mol/L. Each state is the lowest arrangement that was found for it, with no symmetry number or entropy of conformers, so values are for one bond. Changes of conformer and of hydrogen bonds, the moves of protons away from an intermediate's centre or within the reactants' and products' complexes, and a metal's uptake of water are all taken to be fast.", "barriers_and_rates": "The barrier is the largest rise in free energy along the path, from the separate reactants, their complex, or any intermediate that is reached before that rise's top. B3LYP-D4, with estimated thermal terms, judges which minima off the path are so reached. But where such a minimum seemed deep enough to raise the barrier, and its way in lay within about 30 kJ/mol of that top, ωB97M-V at 25 °C settles it for all methods. Every method's barrier is along the path that is lowest by ωB97M-V, which needn't be its own lowest. Rates are Eyring's, with no tunnelling or recrossing. The continuum is that of pure water at 25 °C at every temperature, which is a rough stand-in for a hot or concentrated bath, and its own entropy is counted in the energy. Bringing molecules together costs a gas's entropy here, so a barrier from the separate reactants probably grows too fast with temperature, by roughly 15 kJ/mol in 100 K, and these rates give no reliable activation energy."}, "known_errors": "These calculations missed their check against measurements, in every method. On 31 measured rates of molecules in water, ωB97M-V's barriers are 13 kJ/mol (17%) off on average, which is over a hundredfold in rate. It orders 49 of 53 clearly different pairs of molecules' rates rightly, but its differences are about as far off as the measured ones are large. Against 19 etch rates of Si, Ge and their compounds, each taken as one site's barrier, it's 27 kJ/mol (30%) off, and orders only 16 of 21 clear pairs rightly, so it doesn't predict selectivities. Its 22 activation energies are 30 kJ/mol (51%) too low on average. No molecule tested an oxidation, fluoride's attack on Si, or any bond of Si or Ge but Si–O, and nothing tested HfO₂, ZrO₂, a low-k film or any III–V compound but AlN. For metals, ωB97M-V's barriers are 15 kJ/mol (29%) too low on average for eight exchanges on dissolved Al and Ga. Against nine etch rates of metals' oxides they are 44 (54%) too low, and order only 8 of 14 clear pairs rightly. In our own tests, three new searches in place of the one, with an earlier and less thorough way of following them up, moved 102 barriers by 4 kJ/mol (6%) on average, 13 of them by over 10, and by at most 26. Converging and vibrating the structures again in a triple-zeta basis on every atom moved 21 smaller cases' barriers by 1.2 kJ/mol (1.4%) on average, and by at most 4. The forces leave out the grid's response. Adding it, on a finer grid, moved 34 structures' free energies by 0.3 kJ/mol on average (0.4% of a typical barrier), and by at most 3.", "separate_reactants": {"about": "The zero of every level is the cluster alone at 1 mol/L, and the etchant together with its waters at 1 mol/L, each in the continuum. Its metal has taken up no more water there, so the other levels include any that it then binds.", "cluster": {"centre": "Ga2", "centre's_charge": 1.08, "centre's_neighbours": [{"atoms": "Ga2–As5", "group": "AsH₂, which leaves", "length_ang": 2.428, "bond_order": 0.95, "charge": -0.14}, {"atoms": "Ga2–O1", "group": "OH", "length_ang": 1.856, "bond_order": 0.68, "charge": -0.94, "hydrogen_bonds_accepted": 0, "angle_from_the_leaving_atom": 122}, {"atoms": "Ga2–O3", "group": "OH₂", "length_ang": 2.097, "bond_order": 0.33, "charge": -0.68, "hydrogen_bonds_accepted": 0, "angle_from_the_leaving_atom": 106}, {"atoms": "Ga2–O4", "group": "OH", "length_ang": 1.854, "bond_order": 0.68, "charge": -0.94, "hydrogen_bonds_accepted": 0, "angle_from_the_leaving_atom": 123}], "highest_filled_eV": -8.891, "lowest_empty_eV": 0.555}, "etchant_with_its_waters": {"molecules": "HF + 2 H₂O", "highest_filled_eV": -11.916}}, "mechanism": "binding first: the metal takes a new group, beside its waters or in place of one, and the bond breaks afterwards", "lowest_path_found": [{"point": "the reactants' complex", "molecules": "AsGaH₆O₃ + HF + 2 H₂O", "free_energy_at_25_C_kJ_per_mol": {"ωB97M-V": -4.0, "PBE0-D3(BJ)": -13.6, "r²SCAN-D4": -18.1, "LC-ωPBE-D3(BJ)": -4.9, "ωB97M-V in C-PCM": -8.8}, "energy_without_thermal_terms_by_ωB97M-V_kJ_per_mol": -64.9, "centre": "Ga2", "centre's_charge": 1.09, "centre's_neighbours": [{"atoms": "Ga2–As5", "group": "AsH₂, which leaves", "length_ang": 2.42, "bond_order": 1.0, "charge": -0.1}, {"atoms": "Ga2–O1", "group": "OH", "length_ang": 1.916, "bond_order": 0.53, "charge": -0.79, "hydrogen_bonds_accepted": 1, "angle_from_the_leaving_atom": 116}, {"atoms": "Ga2–O3", "group": "OH", "length_ang": 1.86, "bond_order": 0.66, "charge": -0.88, "hydrogen_bonds_accepted": 1, "angle_from_the_leaving_atom": 124}, {"atoms": "Ga2–O8", "group": "OH₂", "length_ang": 2.0, "bond_order": 0.41, "charge": -0.71, "hydrogen_bonds_accepted": 0, "angle_from_the_leaving_atom": 113}], "imaginary_modes_counted_as_real_per_cm": ["51i"]}, {"point": "saddle 1", "what": "Between the two ends of its descents, Ga2–F6 forms, Ga2–O4 breaks, H15 moves from F6 to O7 and H16 moves from O7 to O1.", "unstable_mode_per_cm": "189i", "that_mode_mostly_changes": ["F6–H15", "O7–H15", "Ga2–F6"], "free_energy_at_25_C_kJ_per_mol": {"ωB97M-V": 31.0, "PBE0-D3(BJ)": 29.3, "r²SCAN-D4": 17.2, "LC-ωPBE-D3(BJ)": 35.5, "ωB97M-V in C-PCM": 22.8}, "energy_without_thermal_terms_by_ωB97M-V_kJ_per_mol": -28.9, "centre": "Ga2", "centre's_charge": 1.04, "centre's_neighbours": [{"atoms": "Ga2–As5", "group": "AsH₂, which leaves", "length_ang": 2.428, "bond_order": 0.96, "charge": -0.12}, {"atoms": "Ga2–O1", "group": "OH", "length_ang": 1.882, "bond_order": 0.61, "charge": -0.88, "hydrogen_bonds_accepted": 1, "angle_from_the_leaving_atom": 131}, {"atoms": "Ga2–O3", "group": "OH", "length_ang": 1.872, "bond_order": 0.63, "charge": -0.88, "hydrogen_bonds_accepted": 1, "angle_from_the_leaving_atom": 126}, {"atoms": "Ga2–O4", "group": "OH₂", "length_ang": 2.209, "bond_order": 0.28, "charge": -0.69, "hydrogen_bonds_accepted": 0, "angle_from_the_leaving_atom": 96}, {"atoms": "Ga2–F6", "group": "F", "length_ang": 2.361, "bond_order": 0.2, "charge": -0.59, "hydrogen_bonds_accepted": 1, "angle_from_the_leaving_atom": 87}], "other_changing_bonds": [{"atoms": "F6–H15", "length_ang": 1.159, "bond_order": 0.39}, {"atoms": "O7–H15", "length_ang": 1.196, "bond_order": 0.43}]}, {"point": "intermediate 1", "what": "an intermediate with the bond whole, and a new group other than water on the metal", "molecules": "AsGaH₅O₂F + 3 H₂O", "free_energy_at_25_C_kJ_per_mol": {"ωB97M-V": -23.8, "PBE0-D3(BJ)": -28.1, "r²SCAN-D4": -32.7, "LC-ωPBE-D3(BJ)": -19.7, "ωB97M-V in C-PCM": -29.2}, "energy_without_thermal_terms_by_ωB97M-V_kJ_per_mol": -90.2, "centre": "Ga2", "centre's_charge": 1.11, "centre's_neighbours": [{"atoms": "Ga2–As5", "group": "AsH₂, which leaves", "length_ang": 2.419, "bond_order": 0.99, "charge": -0.1}, {"atoms": "Ga2–O1", "group": "OH", "length_ang": 1.86, "bond_order": 0.65, "charge": -0.89, "hydrogen_bonds_accepted": 1, "angle_from_the_leaving_atom": 124}, {"atoms": "Ga2–O3", "group": "OH₂", "length_ang": 1.992, "bond_order": 0.42, "charge": -0.71, "hydrogen_bonds_accepted": 0, "angle_from_the_leaving_atom": 114}, {"atoms": "Ga2–F6", "group": "F", "length_ang": 1.864, "bond_order": 0.51, "charge": -0.61, "hydrogen_bonds_accepted": 1, "angle_from_the_leaving_atom": 115}]}, {"point": "saddle 2", "what": "Between the two ends of its descents, H16 moves from O7 to O8, H17 moves from O3 to O7 and H19 moves from O8 to As5.", "unstable_mode_per_cm": "1091i", "that_mode_mostly_changes": ["O8–H19", "As5–H19"], "free_energy_at_25_C_kJ_per_mol": {"ωB97M-V": 55.2, "PBE0-D3(BJ)": 39.8, "r²SCAN-D4": 32.8, "LC-ωPBE-D3(BJ)": 42.1, "ωB97M-V in C-PCM": 60.0}, "energy_without_thermal_terms_by_ωB97M-V_kJ_per_mol": -2.6, "centre": "Ga2", "centre's_charge": 1.18, "centre's_neighbours": [{"atoms": "Ga2–As5", "group": "AsH₃, which leaves", "length_ang": 2.436, "bond_order": 0.8, "charge": 0.11}, {"atoms": "Ga2–O1", "group": "OH", "length_ang": 1.869, "bond_order": 0.62, "charge": -0.9, "hydrogen_bonds_accepted": 1, "angle_from_the_leaving_atom": 115}, {"atoms": "Ga2–O3", "group": "OH", "length_ang": 1.868, "bond_order": 0.64, "charge": -0.91, "hydrogen_bonds_accepted": 1, "angle_from_the_leaving_atom": 106}, {"atoms": "Ga2–F6", "group": "F", "length_ang": 1.847, "bond_order": 0.55, "charge": -0.65, "hydrogen_bonds_accepted": 0, "angle_from_the_leaving_atom": 113}], "other_changing_bonds": [{"atoms": "As5–H19", "length_ang": 1.711, "bond_order": 0.61}, {"atoms": "O8–H16", "length_ang": 1.023, "bond_order": 0.67}, {"atoms": "O8–H19", "length_ang": 1.322, "bond_order": 0.32}]}, {"point": "intermediate 2", "what": "an intermediate with the bond whole, and a new group other than water on the metal", "molecules": "AsGaH₇O₃F + 2 H₂O", "free_energy_at_25_C_kJ_per_mol": {"ωB97M-V": 2.5, "PBE0-D3(BJ)": 8.1, "r²SCAN-D4": -4.6, "LC-ωPBE-D3(BJ)": 0.5, "ωB97M-V in C-PCM": 6.0}, "energy_without_thermal_terms_by_ωB97M-V_kJ_per_mol": -56.2, "centre": "Ga2", "centre's_charge": 1.26, "centre's_neighbours": [{"atoms": "Ga2–As5", "group": "AsH₃, which leaves", "length_ang": 2.799, "bond_order": 0.42, "charge": 0.28}, {"atoms": "Ga2–O1", "group": "OH", "length_ang": 1.846, "bond_order": 0.68, "charge": -0.94, "hydrogen_bonds_accepted": 0, "angle_from_the_leaving_atom": 92}, {"atoms": "Ga2–O3", "group": "OH", "length_ang": 1.862, "bond_order": 0.63, "charge": -0.89, "hydrogen_bonds_accepted": 1, "angle_from_the_leaving_atom": 91}, {"atoms": "Ga2–O4", "group": "OH₂", "length_ang": 2.051, "bond_order": 0.36, "charge": -0.7, "hydrogen_bonds_accepted": 0, "angle_from_the_leaving_atom": 175}, {"atoms": "Ga2–F6", "group": "F", "length_ang": 1.84, "bond_order": 0.53, "charge": -0.65, "hydrogen_bonds_accepted": 0, "angle_from_the_leaving_atom": 86}], "imaginary_modes_counted_as_real_per_cm": ["36i"]}, {"point": "saddle 3", "what": "Between the two ends of its descents, Ga2–As5 breaks.", "unstable_mode_per_cm": "51i", "that_mode_mostly_changes": ["Ga2–As5"], "free_energy_at_25_C_kJ_per_mol": {"ωB97M-V": -6.2, "PBE0-D3(BJ)": 3.1, "r²SCAN-D4": -9.4, "LC-ωPBE-D3(BJ)": -3.1, "ωB97M-V in C-PCM": -7.3}, "energy_without_thermal_terms_by_ωB97M-V_kJ_per_mol": -58.5, "note": "By ωB97M-V, with the thermal terms, it lies under a neighbouring minimum, and so is no barrier from that side.", "centre": "Ga2", "centre's_charge": 1.4, "centre's_neighbours": [{"atoms": "Ga2–As5", "group": "AsH₃, which leaves", "length_ang": 3.645, "bond_order": 0.08, "charge": 0.13}, {"atoms": "Ga2–O1", "group": "OH", "length_ang": 1.838, "bond_order": 0.68, "charge": -0.9, "hydrogen_bonds_accepted": 1, "angle_from_the_leaving_atom": 77}, {"atoms": "Ga2–O3", "group": "OH", "length_ang": 1.834, "bond_order": 0.68, "charge": -0.91, "hydrogen_bonds_accepted": 1, "angle_from_the_leaving_atom": 74}, {"atoms": "Ga2–O4", "group": "OH₂", "length_ang": 1.96, "bond_order": 0.44, "charge": -0.71, "hydrogen_bonds_accepted": 0, "angle_from_the_leaving_atom": 170}, {"atoms": "Ga2–F6", "group": "F", "length_ang": 1.818, "bond_order": 0.57, "charge": -0.64, "hydrogen_bonds_accepted": 0, "angle_from_the_leaving_atom": 86}], "other_imaginary_modes_counted_as_real_per_cm": ["44i"]}, {"point": "the products' complex", "molecules": "GaH₄O₃F + AsH₃ + 2 H₂O", "free_energy_at_25_C_kJ_per_mol": {"ωB97M-V": -8.6, "PBE0-D3(BJ)": -4.5, "r²SCAN-D4": -13.5, "LC-ωPBE-D3(BJ)": -10.1, "ωB97M-V in C-PCM": -3.1}, "energy_without_thermal_terms_by_ωB97M-V_kJ_per_mol": -62.0, "centre": "Ga2", "centre's_charge": 1.43, "centre's_neighbours": [{"atoms": "Ga2–As5", "group": "AsH₃, which leaves", "length_ang": 3.988, "bond_order": 0, "charge": 0.13}, {"atoms": "Ga2–O1", "group": "OH", "length_ang": 1.825, "bond_order": 0.72, "charge": -0.93, "hydrogen_bonds_accepted": 0}, {"atoms": "Ga2–O3", "group": "OH", "length_ang": 1.835, "bond_order": 0.68, "charge": -0.88, "hydrogen_bonds_accepted": 1}, {"atoms": "Ga2–O4", "group": "OH₂", "length_ang": 1.95, "bond_order": 0.43, "charge": -0.71, "hydrogen_bonds_accepted": 0}, {"atoms": "Ga2–F6", "group": "F", "length_ang": 1.822, "bond_order": 0.57, "charge": -0.64, "hydrogen_bonds_accepted": 0}], "imaginary_modes_counted_as_real_per_cm": ["62i"]}], "barrier": {"at_25_C_kJ_per_mol": {"ωB97M-V": 79.0, "PBE0-D3(BJ)": 67.8, "r²SCAN-D4": 65.5, "LC-ωPBE-D3(BJ)": 61.8, "ωB97M-V in C-PCM": 89.2}, "range_over_the_methods_kJ_per_mol": 27.4, "that_range_as_percent_of_ωB97M-V's_barrier": 35, "by_ωB97M-V_it_runs": "from intermediate 1 to saddle 2", "its_parts_by_ωB97M-V_kJ_per_mol": {"energy_in_a_vacuum": 122.3, "the_continuum": -34.7, "zero_point_energy": -12.6, "thermal_enthalpy": -2.9, "minus_T_times_entropy": 6.9}, "the_same_rise_by_the_structures'_B3LYP-D4_kJ_per_mol": 70.2}, "rates": [{"celsius": 25, "barrier_by_ωB97M-V_kJ_per_mol": 79.0, "log10_of_the_rate_per_second_with_1_mol_per_L_of_etchant": {"ωB97M-V": -1.0, "PBE0-D3(BJ)": 0.9, "r²SCAN-D4": 1.3, "LC-ωPBE-D3(BJ)": 2.0, "ωB97M-V in C-PCM": -2.8}}, {"celsius": 80, "barrier_by_ωB97M-V_kJ_per_mol": 80.0, "log10_of_the_rate_per_second_with_1_mol_per_L_of_etchant": {"ωB97M-V": 1.0, "PBE0-D3(BJ)": 2.7, "r²SCAN-D4": 3.0, "LC-ωPBE-D3(BJ)": 3.6, "ωB97M-V in C-PCM": -0.5}}], "net_reaction": {"about": "That bond's reaction with the neutral reagent, between separate molecules in the continuum with no explicit water, each at 1 mol/L but for water, which is pure. Against eight measured equilibria, ωB97M-V's net reactions are 28 kJ/mol (109%) too favourable for the four in which HF replaces a borate's OH, and 6 (47%) off on average for the rest. Against the NBS tables (Wagman et al., J. Phys. Chem. Ref. Data 11, Suppl. 2, 1982), ωB97M-V in SMD hydrates a lone HF 14 kJ/mol (43%) too weakly, and a water 4 kJ/mol (16%) too strongly, which by itself makes the side with HF too high.", "smiles": "F + [OH][Ga]([OH])(<-[OH2])[AsH2] >> [AsH3] + [OH][Ga]([OH])(<-[OH2])[F]", "free_energy_at_25_C_kJ_per_mol": {"ωB97M-V": -44.9, "PBE0-D3(BJ)": -34.4, "r²SCAN-D4": -46.0, "LC-ωPBE-D3(BJ)": -45.8, "CCSD(T)": -40.4, "ωB97M-V in C-PCM": -43.2}, "energy_without_thermal_terms_by_ωB97M-V_kJ_per_mol": -36.1}, "other_saddles_or_held_points": {"about": "These are the structures' own B3LYP-D4 energies, with no thermal terms, above the reactants' complex. None is on the paths above.", "list": [{"between": ["intermediate 2", "an intermediate with the bond whole, and no new group other than water on the metal"], "is_a_saddle": true, "energy_kJ_per_mol": 69.7, "changing_bonds_ang": ["Ga–F 2.63"]}, {"between": ["the products' complex", "an intermediate with the bond whole, and no new group other than water on the metal"], "is_a_saddle": true, "energy_kJ_per_mol": 71.3, "changing_bonds_ang": ["Ga–As 2.60", "Ga–F 2.35", "F–H 1.08", "O–H 1.28"]}, {"between": ["the reactants' complex", "an intermediate with the bond whole, and no new group other than water on the metal"], "is_a_saddle": true, "energy_kJ_per_mol": 74.7, "changing_bonds_ang": ["As–H 1.64", "F–H 1.35"]}]}, "starts_in_the_search": 9326, "series": ["Ga(OH)₂(H₂O) bound to an element of group V, in which what changes is the group that leaves", "M(OH)₂(H₂O)–AsH₂, in which what changes is the element M", "Ga(OH)₂(H₂O)–AsH₂ with each etchant"], "structures_ang": {"the separate cluster": ["O 1.204 1.830 0.206", "Ga 0.105 0.478 -0.433", "O -0.895 -0.061 1.330", "O -1.271 1.436 -1.225", "As 0.986 -1.588 -1.354", "H 2.050 1.479 0.519", "H -0.441 -0.756 1.840", "H -1.039 0.674 1.952", "H -1.886 0.853 -1.692", "H 1.527 -2.030 0.004", "H -0.340 -2.316 -1.146"], "the reactants' complex": ["O -0.547 -0.159 1.888", "Ga -0.205 -1.247 0.348", "O -1.495 -0.604 -0.829", "O -1.150 1.684 -2.185", "As 0.170 -3.598 0.779", "F -0.217 2.167 1.835", "O 0.977 2.192 -0.560", "O 1.403 -0.327 -0.407", "H -0.370 1.057 1.869", "H -1.821 -1.303 -1.414", "H 0.558 2.328 0.323", "H -1.936 2.233 -2.042", "H 1.460 -3.301 1.539", "H 0.907 -3.778 -0.546", "H 1.305 0.699 -0.472", "H 0.212 2.154 -1.189", "H -0.150 -0.518 2.697", "H -1.331 0.832 -1.699", "H 2.231 -0.513 0.066"], "saddle 1": ["O 1.235 -0.895 -0.148", "Ga -0.529 -0.384 -0.557", "O -1.102 0.373 1.056", "O -1.249 -2.383 0.046", "As -1.713 -0.334 -2.676", "F 0.328 1.739 -1.134", "O 2.176 1.474 0.279", "O 0.696 1.763 2.460", "H 1.627 -1.425 -0.859", "H -1.918 0.882 0.941", "H -1.280 -2.498 1.012", "H -2.152 -2.564 -0.263", "H -0.423 -0.221 -3.483", "H -1.752 -1.854 -2.811", "H 1.270 1.727 -0.460", "H 2.069 0.472 0.184", "H 1.781 1.658 1.183", "H -0.016 1.232 1.998", "H 0.953 1.236 3.232"], "intermediate 1": ["O -1.542 1.235 -0.028", "Ga -1.382 -0.606 0.189", "O 0.077 -0.992 -1.110", "O 0.550 2.713 -0.825", "As -3.236 -2.155 0.064", "F -0.388 -0.705 1.763", "O 2.119 0.491 -0.732", "O 2.204 -0.034 1.965", "H -2.352 1.472 -0.504", "H 0.939 -0.430 -0.983", "H 2.711 -0.823 2.212", "H 0.713 3.382 -0.143", "H -2.297 -3.332 -0.190", "H -3.419 -1.883 -1.427", "H 1.263 -0.324 1.957", "H 0.338 -1.926 -1.158", "H -0.254 2.210 -0.514", "H 1.667 1.373 -0.765", "H 2.289 0.334 0.229"], "saddle 2": ["O -1.573 1.739 0.163", "Ga -0.411 1.256 -1.220", "O -1.008 -0.389 -1.873", "O -1.462 -0.191 2.046", "As 1.901 0.921 -0.532", "F -0.602 2.519 -2.555", "O -0.539 -2.060 0.236", "O 2.044 -1.912 0.487", "H -1.353 2.606 0.536", "H -1.947 -0.366 -2.113", "H -2.362 -0.345 2.369", "H -1.543 0.556 1.390", "H 2.794 1.286 -1.685", "H 2.242 2.016 0.440", "H -0.896 -1.482 0.954", "H 1.030 -2.034 0.429", "H -0.728 -1.535 -0.587", "H 2.269 -1.930 1.433", "H 2.144 -0.656 0.085"], "intermediate 2": ["O 0.625 0.113 -1.888", "Ga 0.933 -0.450 -0.157", "O -0.368 -0.481 1.174", "O 1.508 1.460 0.318", "As 0.403 -3.115 -0.830", "F 2.599 -1.053 0.338", "O -2.274 1.364 0.773", "O -0.452 3.137 -0.146", "H 0.273 -0.600 -2.439", "H -0.765 -1.359 1.271", "H 1.793 1.565 1.240", "H 0.790 2.154 0.160", "H 1.266 -3.787 -1.873", "H -0.942 -3.522 -1.389", "H -0.429 3.937 0.401", "H 0.509 -4.182 0.236", "H -2.666 1.582 1.633", "H -1.604 0.649 0.963", "H -1.200 2.588 0.213"], "saddle 3": ["O -0.651 -0.105 -1.525", "Ga 0.681 -0.069 -0.259", "O 0.416 -0.414 1.523", "O 1.075 1.850 -0.193", "As -0.560 -3.491 -0.079", "F 2.213 -0.798 -0.912", "O -0.886 2.605 -1.808", "O 0.769 2.165 2.416", "H -1.257 -0.852 -1.408", "H 0.145 -1.336 1.661", "H 1.007 2.163 0.760", "H 0.387 2.340 -0.737", "H -1.049 -4.807 0.517", "H 0.101 -4.167 -1.274", "H 1.583 2.313 2.923", "H -1.864 -3.238 -0.827", "H -1.081 1.637 -1.832", "H -1.655 3.012 -1.380", "H 0.624 1.191 2.434"], "the products' complex": ["O -0.563 -2.465 -1.115", "Ga 0.178 -1.278 0.057", "O 0.307 -1.814 1.807", "O -0.895 0.349 0.024", "As -0.690 0.662 -3.317", "F 1.833 -0.692 -0.430", "O 0.734 0.274 3.467", "O -0.025 2.120 1.661", "H -0.702 -2.053 -1.982", "H -0.455 -2.343 2.090", "H -0.977 0.697 -0.894", "H -0.550 1.106 0.629", "H 0.654 1.036 -3.925", "H -1.503 1.287 -4.441", "H 0.749 2.589 1.312", "H -0.703 -0.731 -3.930", "H 1.671 0.266 3.716", "H 0.607 -0.531 2.897", "H 0.329 1.519 2.375"]}, "run_times": ["search by a learned potential (OrbMol-v2) plus a model of solvation, 6 runs (8 to 19 atoms): 65 to 1,141 s each on 16 vCPUs (AMD EPYC, Intel Xeon).", "convergence of saddles, with the descents to their ends, by B3LYP-D4 in C-PCM water, in PySCF, 6 runs (19 atoms): 522 to 883 s each on 8 vCPUs (AMD EPYC).", "relaxation of the lowest candidates by B3LYP-D4 in C-PCM water, in PySCF, 4 runs (19 atoms): 314 to 464 s each on 8 vCPUs (AMD EPYC, Intel Xeon).", "vibrations by B3LYP-D4 in C-PCM water, in PySCF, 7 runs (19 atoms): 359 to 458 s each on 16 vCPUs (AMD EPYC).", "def2-TZVPD single points in PySCF, in four functionals in SMD water, and in ωB97M-V also in C-PCM and a vacuum, 14 runs (2 to 19 atoms): 11 to 514 s each on 4 vCPUs (AMD EPYC, Intel Xeon).", "relaxation of the lowest candidates by B3LYP-D4 in C-PCM water, in PySCF, 5 runs (2 to 11 atoms): 12 to 180 s each on 4 vCPUs (AMD EPYC).", "vibrations by B3LYP-D4 in C-PCM water, in PySCF, 5 runs (2 to 11 atoms): 7 to 272 s each on 4 vCPUs (AMD EPYC).", "search by a learned potential (OrbMol-v2) plus a model of solvation, 3 runs (2 to 9 atoms): 11 to 130 s each on 4 vCPUs (AMD EPYC)."]}